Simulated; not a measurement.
{"formula": "Sr2DyNbO6", "space_group": "P2_1/c", "property": "point defect", "of": {"defect": "Nb vacancy"}, "method": {"name": "HSE06 supercell at one k-point, with the atoms held where r²SCAN left them after a search in PBEsol, and corrected for its size", "program": "VASP 6.6.1, with our DFT code for the band gap and the permittivities, and pydefect 0.10.1 for the correction"}, "notes": ["Charges from +3 to −5 were calculated, in a supercell of 80 atoms whose images lie 11.6 Å apart. There, at one mean-value k-point, away from Γ, VASP relaxed 82 defect structures with PBEsol, and then, with r²SCAN, the best at each charge that the defect held. A relaxation stops, often at its first step in the second functional, once it is predicted to gain under 4 meV more in the first or 8 meV in the second, and that gain is counted. One that runs out of steps may have up to 50 meV left. The size correction (after Kumagai and Oba) uses a static permittivity of 29 to 35 by axis.", "The remaining notes are on the crystal's structure and ground state.", "Dy is calculated as trivalent, with its 4f electrons held in the core, so their moment and levels are left out. Its PAW file is pslibrary's, regenerated with an added f projector that was set by agreement with VASP.", "The gap in r²SCAN is usually too narrow, but the 4f levels that are left out, above all Pr's and Tb's, can really lie inside a wide gap, and make the real one narrower still."], "caution": "Some of these results are doubtful; see the notes after them.", "structure": {"cell": {"a": 5.806, "b": 5.887, "c": 10.067, "beta": 125.01}, "sites": [["Sr", "4e", 0.2583, 0.0375, 0.7496], ["Dy", "2a", 0, 0, 0], ["Nb", "2d", 0.5, 0, 0.5], ["O", "4e", 0.1837, 0.0243, 0.2654], ["O", "4e", 0.2676, 0.6968, 0.0416], ["O", "4e", 0.351, 0.2253, 0.0453]], "relaxed_in": "r²SCAN", "starting_structure": "a calculated one from the Open Quantum Materials Database"}, "values": {"stable_charges": null, "transition_levels": null}, "ground_state": {"method": "r²SCAN", "program": "our DFT code", "energy_above_hull_meV_per_atom": 0, "magnetic_order_without_4f_moments": "none"}, "notes_on_the_results": {"notes": ["VASP then ran HSE06 on ten of the defect's structures and on the perfect cell, with the atoms held. Those are the states that were stable in r²SCAN or might become so, and the hybrid hasn't tested any other charge. The valence-band top is the perfect cell's highest level, moved by r²SCAN's step from its k-point to the true top, and the gap of 4.9 eV is HSE06's by our DFT code. The 4f electrons of Dy are held in the core, so any band edge, level or trapping that they would bring is left out.", "Its levels in HSE06 aren't settled, since not every run finished soundly.", "Counting from the valence-band top, the study from r²SCAN's energies, in the same gap, has (+3/+2) at 0.77 eV; (+2/0) at 1.63 eV; (0/−1) at 2.00 eV; (−1/−3) at 2.23 eV; (−3/−5) at 2.34 eV. Not all of that study's levels are settled.", "These further numbers aren't settled. By HSE06's own states, at +2, +1, 0, −1, −2, −3, −4 and −5, (+2/0) lies 1.77 eV above the valence-band top, (0/−1) lies 1.89 eV above the valence-band top, the metastable (−4/−5) lies 1.99 eV above the valence-band top, (−1/−3) lies 2.30 eV above the valence-band top and (−3/−5) lies 2.38 eV above the valence-band top."], "on_the_method": {"known_error": "This sort of defect wasn't checked systematically, but donors' levels deeper than 0.1 eV were 0.3 eV from measured ones on average, and anion vacancies' 0.5 eV."}}, "run_times": {"this_property": ["Our DFT code, r²SCAN single point (20 atoms, 36 k-points): 15 s on 4 vCPUs (AMD EPYC).", "Our DFT code, HSE06 single point with band energies (20 atoms, 24 k-points, bands at 5 k-points): 1.9 min on 16 vCPUs (AMD EPYC).", "Our DFT code, r²SCAN single point with band energies (20 atoms, 64 k-points, bands at 4 k-points): 21 s on 4 vCPUs (AMD EPYC).", "Our DFT code, r²SCAN DFPT Γ-point phonons, permittivity and Born charges with their ground state (20 atoms, 36 k-points, 144-point k-mesh for the field's response in a reduced basis): 8.5 min on 16 vCPUs (AMD EPYC).", "pydefect, finite-size charge corrections, 107 runs: 1 to 5 s each on 4 vCPUs, summing to 4.8 min.", "Its runs, timed or not, include those on the perfect crystal, and the semilocal search for the defect's structures."]}}